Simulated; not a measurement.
{"formula": "Ta2Nb3Mo4", "space_group": "P-3m1", "property": "relaxed structure and formation energy", "method": {"name": "r²SCAN", "program": "dft", "known_error": "On alloys and other crystals with few anions or none in our tests, it missed measured formation enthalpies by 0.05 eV per atom and volumes by 1.5% on average. Its competing phases and elements may have used any of our builds. Put on one zero, their energies agreed within 0.13 meV per atom in nine of ten, but about one magnetic run in fifty ended in another state."}, "notes": ["A learned potential took the relaxation's first steps, and DFT finished it. No distortion of lower symmetry was looked for, except any that an order of spins or orbitals brings, so the crystal may be unstable against one.", "The values with spin–orbit coupling rest on a further run, with no atom moved. All the others leave it out.", "The hull is built from a list of measured and predicted phases of these elements, in the same method. Most of those were relaxed by a learned potential and then loosely by DFT, which in a few left the potential's cell as it was.", "In our tests the cohesive energies of 22 transition metals missed by 0.4 eV per atom on average, and a compound carries its elements' errors in proportion.", "The states at the Fermi level are averaged over about 0.1 eV.", "A label such as Nb1 counts that element's sites, in the structure's order.", "The formation energy is relative to bcc Ta, bcc Nb and bcc Mo.", "Our list of phases has no other structure of this formula, so none was compared."], "structure": {"cell": {"a": 4.551, "c": 8.426}, "sites": [["Ta", "2d", "1/3", "2/3", 0.2179], ["Nb", "1a", 0, 0, 0], ["Nb", "2d", "1/3", "2/3", 0.5655], ["Mo", "2c", 0, 0, 0.337], ["Mo", "2d", "1/3", "2/3", 0.889]], "relaxed_in": "r²SCAN", "before_relaxation": {"source": "a guess, made by putting other elements into another crystal's structure, and relaxing or resizing it with learned potentials", "space_group": "P-3m1", "cell": {"a": 4.574, "c": 8.458}, "sites": [["Ta", "2d", "1/3", "2/3", 0.2144], ["Nb", "1a", 0, 0, 0], ["Nb", "2d", "1/3", "2/3", 0.5691], ["Mo", "2c", 0, 0, 0.3382], ["Mo", "2d", "1/3", "2/3", 0.8885]]}}, "values": {"formation_energy_eV_per_atom": -0.156, "energy_above_hull_meV_per_atom": 0, "cohesive_energy_eV_per_atom": 6.57, "band_gap_eV": 0.0, "states_at_fermi_level_per_eV_per_atom": 0.63, "unenhanced_sommerfeld_coefficient_mJ_per_K2_per_mol_of_atoms": 1.48, "density_g_per_cm3": 11.26, "volume_Å3_per_atom": 16.79, "magnetic_order": "none", "formation_energy_with_spin_orbit_eV_per_atom": -0.158, "band_gap_with_spin_orbit_eV": 0.0, "states_at_fermi_level_with_spin_orbit_per_eV_per_atom": 0.62, "dimensions_of_bonding": 3, "is_polar": false, "nearest_neighbours_Å": {"Nb–Mo": 2.73, "Mo–Mo": 2.75, "Ta–Mo": 2.77}, "neighbours": {"Ta": "7 Mo (1 at 2.77, 3 at 2.78 and 3 at 2.81 Å) and 7 Nb (1 at 2.93, 3 at 3.20 and 3 at 3.21 Å)", "Nb1": "8 Mo (6 at 2.79 and 2 at 2.84 Å) and 6 Ta at 3.21 Å", "Nb2": "7 Mo (1 at 2.73, 3 at 2.75 and 3 at 3.26 Å), 3 Nb at 2.85 Å and 4 Ta (1 at 2.93 and 3 at 3.20 Å)", "Mo1": "4 Mo (1 at 2.75 and 3 at 3.24 Å), 7 Nb (3 at 2.75, 1 at 2.84 and 3 at 3.26 Å) and 3 Ta at 2.81 Å", "Mo2": "4 Nb (1 at 2.73 and 3 at 2.79 Å), 4 Ta (1 at 2.77 and 3 at 2.78 Å) and 6 Mo (3 at 3.23 and 3 at 3.24 Å)"}, "lowest_mixture_of_other_formulas": [{"formula": "Nb3Mo2", "space_group": "I4/mmm", "share_of_atoms": 0.556, "formation_energy_eV_per_atom": -0.117, "structure_is_from": "Alexandria"}, {"formula": "TaMo", "space_group": "Pm-3m", "share_of_atoms": 0.444, "formation_energy_eV_per_atom": -0.199, "structure_is_from": "OQMD"}], "energy_above_that_mixture_meV_per_atom": -3}, "notes_on_the_results": {"notes": ["The relaxed crystal is itself among the listed phases, one built by analogy with a form of Ta₂W₃Mo₄.", "No lower state came from starting with parallel or opposed spins."]}, "run_times": {"relaxation_and_ground_state": ["The learned potential PET-MAD, first guess at the structure, which DFT may not use (9 atoms): 12 s on 4 vCPUs (AMD EPYC).", "r²SCAN single point, 10 runs (9 atoms): from 5 s (243 k-points, light settings) to 22 s (243 k-points, spin-polarised, light settings) on 4 vCPUs (AMD EPYC), summing to 2.2 min.", "r²SCAN single point, 2 runs (18 atoms, 144 k-points, spin-polarised, light settings): 11 to 13 s each on 16 vCPUs (AMD EPYC).", "r²SCAN relaxation (9 atoms, 320 k-points, 6 steps): 8 s on 16 vCPUs (AMD EPYC).", "r²SCAN single point with band energies (9 atoms, 375 k-points, bands at 208 k-points): 11 s on 16 vCPUs (AMD EPYC).", "r²SCAN single point with density of states (9 atoms, 196 k-points, 1,568-point k-mesh for the density of states): 10 s on 16 vCPUs (AMD EPYC).", "r²SCAN+SOC single point with density of states (9 atoms, 196 k-points, 1,568-point k-mesh for the density of states): 22 s on 16 vCPUs (AMD EPYC).", "Together these used 30 vCPU-minutes."]}}